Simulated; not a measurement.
{"material": "Hf0.5Zr0.5O2 with Al on 3.12% of the cation sites and H on 1.56% of the anion sites, stress-free", "series": ["Hf0.5Zr0.5O2 with 1 Al on cation sites and 1 X on anion sites, in a cell of 32 formula units, stress-free: the element X changes", "Fluorite oxides with 1 Al on cation sites and 1 H on anion sites, in a cell of 32 formula units, stress-free: the host changes", "Hf0.5Zr0.5O2 with 1 X on cation sites and 1 H on anion sites, in a cell of 32 formula units, stress-free: the element X changes", "Hf0.5Zr0.5O2 with n Al on cation sites and n H on anion sites, in a cell of 32 formula units, stress-free: the number n changes"], "method": "Plane-wave PAW DFT in our DFT code, with static nuclei, in a neutral periodic cell of 32 formula units, Zr16Hf15AlO63H. Structures were searched with the learned potential PET-MAD, which also proposed the steps, and relaxed on r²SCAN+rVV10's forces at the k-point (¼, ¼, ¼). Values in r²SCAN, PBEsol and LDA are each relaxed again in that functional, on its own lattice, and HSE06's are single points on the r²SCAN+rVV10 structures. Energies, gaps and charges are taken on four k-points that include Γ, after a search for lower electronic states, which also tries spin in the main method, and in the others if the gap is narrow. A gap is between the last filled and the first empty level there, a defect's included. The smooth cutoff is centred at 570 eV, or 510 eV in HSE06. The cell's edges are free and its angles held, but for the monoclinic phase's own. The polar phase's long axis is a, its polar and spacer layers alternate along b, and its polar axis is c. Space groups are those of the pure oxides. Each phase was tested for a plateau by relaxing its atoms further, towards 0.001 eV/Å, and then its cell if they moved, and any fall of over 0.5 meV per formula unit was kept. The cations are in one fixed quasi-random arrangement. VASP 6.6.1 repeated the r²SCAN+rVV10 points at (¼, ¼, ¼) and 600 eV. Coordinations are Hoppe's effective ones, with their weighted bond lengths. PET-MAD tried each compensating vacancy or guest anion on each site in turn, separately in each stress-free phase. The search for the tetragonal phase leans against forms in which Hf and Zr lose their eighth bond, and of two searches for a sevenfold phase, one that keeps it whole is preferred to one that half collapses. Two cells' levels are lined up by the mean electrostatic potential at their O atoms. There is no vibrational, surface or interface energy.", "known_errors": ["The checks against measurements give mean differences, for r²SCAN+rVV10 unless another method is named. Our marks were set beforehand. A value's is in brackets, and changes between compositions or stresses have to be within 50% of their size, with 80% going the right way.", "The polar phase's lattice constants, against measured ones of HfO2 with Ce, Y or Zr and of ZrO2: 0.6% off on 16 values (mark 1%). This met our marks.", "The HSE06 gap, against a film of Hf0.5Zr0.5O2: 6% too high on 1 value (mark 10%). This met our marks.", "The tetragonal phase's energy over the monoclinic's at 0 K, against the heats of that change in hot HfO2 and ZrO2: 28% too high on 2 values (mark 30%); the change is 98% off. This missed our marks.", "Whether the dopants with which one lab found a high remanent polarisation (Y, La, Sr, Ba, Nd, Sm and Er) favour polar over monoclinic HfO2, at 6.25%, more than those with a low one (Al, Ga, In, Mg, Co and Ni): 42 of 42 pairs go the right way. This met our marks. The order within either group wasn't tested.", "Which way HfO2's phases move with more Y, Sr, Ba, Mg or Ce, against experiment: 5 of 6 go the right way. This met our marks. The wrong one is Mg's.", "Other dopants weren't checked, nor the effects of vacancies or strain.", "VASP's r²SCAN+rVV10 differs by 6% on 23 energies (of 36 meV per formula unit on average).", "In undoped crystals, on 33 energies (of 47 meV per formula unit on average), the differences from the RPA are 6% for r²SCAN+rVV10, 33% for r²SCAN, 13% for PBEsol, 35% for LDA and 50% for HSE06.", "A doped cell's stress-free phases are searched twice, the second time harder. So a lower form may remain.", "Another quasi-random arrangement of the dopants changed 84 energies between phases by 24% on average, and 28 meV per formula unit at most."], "doubts": ["Some of these results are doubtful; see the notes after them."], "energy_over_the_polar_phase_meV_per_formula_unit": {"monoclinic (P2₁/c)": {"r²SCAN+rVV10": -33.5, "r²SCAN": -51.8, "PBEsol": -51.0, "LDA": -38.3, "HSE06": -64.3, "r²SCAN+rVV10 in VASP": -34.8, "methods_agree_on_the_sign": "yes"}, "antipolar orthorhombic (Pbca)": {"r²SCAN+rVV10": -9.8, "r²SCAN": -5.1, "PBEsol": -7.7, "LDA": -10.1, "HSE06": -2.5, "r²SCAN+rVV10 in VASP": -11.2, "methods_agree_on_the_sign": "yes"}, "tetragonal (P4₂/nmc)": {"r²SCAN+rVV10": 38.4, "r²SCAN": 39.7, "PBEsol": 37.0, "LDA": 25.0, "HSE06": 38.1, "r²SCAN+rVV10 in VASP": 38.8, "methods_agree_on_the_sign": "yes"}, "non-polar orthorhombic (Pbcn)": {"r²SCAN+rVV10": 83.8, "r²SCAN": 44.0, "PBEsol": 82.3, "HSE06": 18.0, "r²SCAN+rVV10 in VASP": 87.3, "methods_agree_on_the_sign": "yes among these, but there is no value in LDA"}}, "lowest_of_these": {"r²SCAN+rVV10": "monoclinic", "r²SCAN": "monoclinic", "PBEsol": "monoclinic", "LDA": "monoclinic", "HSE06": "monoclinic", "r²SCAN+rVV10 in VASP": "monoclinic"}, "changes": {"from": "Hf0.5Zr0.5O2, stress-free", "the monoclinic (P2₁/c) phase's energy over the polar phase's, in meV per formula unit": {"r²SCAN+rVV10": 5.4, "r²SCAN": 3.9, "PBEsol": 5.4, "LDA": 5.9, "HSE06": 1.3, "methods_agree_on_the_sign": "too close to tell"}, "the antipolar orthorhombic (Pbca) phase's energy over the polar phase's, in meV per formula unit": {"r²SCAN+rVV10": 7.0, "r²SCAN": 7.9, "PBEsol": 6.3, "LDA": 5.8, "HSE06": 8.0, "methods_agree_on_the_sign": "yes"}, "the tetragonal (P4₂/nmc) phase's energy over the polar phase's, in meV per formula unit": {"r²SCAN+rVV10": -15.5, "r²SCAN": -16.7, "PBEsol": -13.5, "LDA": -14.2, "HSE06": -16.1, "methods_agree_on_the_sign": "yes"}, "the non-polar orthorhombic (Pbcn) phase's energy over the polar phase's, in meV per formula unit": {"r²SCAN+rVV10": -4.5, "r²SCAN": -2.5, "PBEsol": -3.2, "HSE06": -1.5, "methods_agree_on_the_sign": "too close to tell among these, but there is no value in LDA"}, "the polar phase's gap, in eV": {"r²SCAN+rVV10": -0.11, "r²SCAN": -0.1, "PBEsol": -0.08, "LDA": -0.1, "HSE06": -0.11, "methods_agree_on_the_sign": "yes"}, "the polar phase's last filled and first empty levels, in eV": {"HSE06": [0.06, -0.05]}}, "phases": {"polar orthorhombic (Pca2₁)": {"search": "PET-MAD relaxed 91 starts, of which 91 kept this phase, and r²SCAN+rVV10 refined 18.", "r²SCAN+rVV10": {"a_b_c_A": [5.249, 5.025, 5.045], "volume_per_cation_site_A3": 33.27, "by_element": {"Al": {"coordination": 5.8, "bond_A": 1.955, "bader_charge_e": 2.6}, "Hf": {"coordination": 6.8, "bond_A": 2.125, "bader_charge_e": 2.72}, "Zr": {"coordination": 6.7, "bond_A": 2.142, "bader_charge_e": 2.69}, "O": {"coordination": 3.4, "bond_A": 2.127, "bader_charge_e": -1.36}, "H": {"coordination": 2.9, "bond_A": 2.047, "bader_charge_e": -0.61}}, "mean_anion_shifts_from_fluorite_A": {"tetragonal_along_a": 0.365, "polar_along_c": 0.277, "antipolar_along_c": 0.287}, "rms_shift_from_the_pure_phase_A": 0.09}, "r²SCAN": {"a_b_c_A": [5.265, 5.037, 5.061]}, "PBEsol": {"a_b_c_A": [5.24, 5.021, 5.039]}, "LDA": {"a_b_c_A": [5.194, 4.984, 4.996]}, "gap_eV": {"r²SCAN+rVV10": 4.47, "r²SCAN": 4.48, "PBEsol": 3.95, "LDA": 3.95, "HSE06": 5.61}, "lowest_sites_found": [{"what": "H", "bonded_sites": ["Al", "Hf", "Hf", "Hf"], "nearest_dopant_A": 2.2}]}, "monoclinic (P2₁/c)": {"search": "PET-MAD relaxed 91 starts, of which 91 kept this phase, and r²SCAN+rVV10 refined 13.", "r²SCAN+rVV10": {"a_b_c_A": [5.29, 5.11, 5.188], "angles_deg": [90.0, 90.0, 99.3], "volume_per_cation_site_A3": 34.6, "by_element": {"Al": {"coordination": 4.8, "bond_A": 1.902, "bader_charge_e": 2.58}, "Hf": {"coordination": 6.7, "bond_A": 2.124, "bader_charge_e": 2.72}, "Zr": {"coordination": 6.7, "bond_A": 2.136, "bader_charge_e": 2.68}, "O": {"coordination": 3.4, "bond_A": 2.124, "bader_charge_e": -1.36}, "H": {"coordination": 2.2, "bond_A": 2.115, "bader_charge_e": -0.62}}}, "r²SCAN": {"a_b_c_A": [5.323, 5.133, 5.184], "angles_deg": [90.0, 90.0, 99.5]}, "PBEsol": {"a_b_c_A": [5.293, 5.111, 5.175], "angles_deg": [90.0, 90.0, 99.7]}, "LDA": {"a_b_c_A": [5.235, 5.065, 5.145], "angles_deg": [90.0, 90.0, 99.6]}, "gap_eV": {"r²SCAN+rVV10": 4.26, "r²SCAN": 4.3, "PBEsol": 3.68, "LDA": 3.62, "HSE06": 5.27}, "last_filled_and_first_empty_levels'_shifts_from_the_polar_phase_eV": {"HSE06": [0.1, -0.24]}, "lowest_sites_found": [{"what": "H", "bonded_sites": ["Al", "Hf", "Zr"], "nearest_dopant_A": 2.0}]}, "antipolar orthorhombic (Pbca)": {"search": "PET-MAD relaxed 91 starts, of which 91 kept this phase, and r²SCAN+rVV10 refined 15.", "r²SCAN+rVV10": {"a_b_c_A": [5.224, 5.003, 5.049], "volume_per_cation_site_A3": 32.99, "by_element": {"Al": {"coordination": 5.7, "bond_A": 1.974, "bader_charge_e": 2.6}, "Hf": {"coordination": 6.9, "bond_A": 2.134, "bader_charge_e": 2.73}, "Zr": {"coordination": 6.8, "bond_A": 2.142, "bader_charge_e": 2.68}, "H": {"coordination": 3.0, "bond_A": 2.118, "bader_charge_e": -0.62}, "O": {"coordination": 3.4, "bond_A": 2.131, "bader_charge_e": -1.36}}}, "r²SCAN": {"a_b_c_A": [5.234, 5.017, 5.064]}, "PBEsol": {"a_b_c_A": [5.218, 4.998, 5.043]}, "LDA": {"a_b_c_A": [5.179, 4.959, 5.0]}, "gap_eV": {"r²SCAN+rVV10": 4.37, "r²SCAN": 4.37, "PBEsol": 3.83, "LDA": 3.84, "HSE06": 5.47}, "last_filled_and_first_empty_levels'_shifts_from_the_polar_phase_eV": {"HSE06": [-0.07, -0.2]}, "lowest_sites_found": [{"what": "H", "bonded_sites": ["Al", "Zr", "Zr", "Zr"], "nearest_dopant_A": 2.2}]}, "tetragonal (P4₂/nmc)": {"search": "PET-MAD relaxed 91 starts, of which 91 kept this phase, and r²SCAN+rVV10 refined 18.", "r²SCAN+rVV10": {"a_b_c_A": [5.184, 5.054, 5.054], "volume_per_cation_site_A3": 33.1, "by_element": {"Al": {"coordination": 4.0, "bond_A": 1.823, "bader_charge_e": 2.58}, "Hf": {"coordination": 6.6, "bond_A": 2.132, "bader_charge_e": 2.73}, "Zr": {"coordination": 6.6, "bond_A": 2.149, "bader_charge_e": 2.69}, "O": {"coordination": 3.2, "bond_A": 2.127, "bader_charge_e": -1.37}, "H": {"coordination": 2.7, "bond_A": 2.084, "bader_charge_e": -0.62}}, "rms_shift_from_the_pure_phase_A": 0.11, "share_of_Hf_and_Zr_with_eight_bonds_of_those_that_vacancies_allow": 1}, "r²SCAN": {"a_b_c_A": [5.219, 5.068, 5.068]}, "PBEsol": {"a_b_c_A": [5.167, 5.047, 5.047]}, "LDA": {"a_b_c_A": [5.09, 5.01, 5.008]}, "gap_eV": {"r²SCAN+rVV10": 4.74, "r²SCAN": 4.78, "PBEsol": 4.17, "LDA": 4.05, "HSE06": 5.86}, "last_filled_and_first_empty_levels'_shifts_from_the_polar_phase_eV": {"HSE06": [-0.12, 0.13]}, "lowest_sites_found": [{"what": "H", "bonded_sites": ["Al", "Hf", "Hf", "Zr"], "nearest_dopant_A": 2.4}]}, "non-polar orthorhombic (Pbcn)": {"search": "PET-MAD relaxed 91 starts, of which 91 kept this phase, and r²SCAN+rVV10 refined 16.", "r²SCAN+rVV10": {"a_b_c_A": [5.666, 4.95, 5.185], "volume_per_cation_site_A3": 36.35, "by_element": {"Al": {"coordination": 5.0, "bond_A": 1.9, "bader_charge_e": 2.58}, "Hf": {"coordination": 5.8, "bond_A": 2.08, "bader_charge_e": 2.73}, "Zr": {"coordination": 5.8, "bond_A": 2.094, "bader_charge_e": 2.7}, "O": {"coordination": 2.9, "bond_A": 2.079, "bader_charge_e": -1.37}, "H": {"coordination": 2.7, "bond_A": 2.208, "bader_charge_e": -0.66}}}, "r²SCAN": {"a_b_c_A": [5.713, 4.942, 5.21]}, "PBEsol": {"a_b_c_A": [5.674, 4.941, 5.181]}, "gap_eV": {"r²SCAN+rVV10": 4.87, "r²SCAN": 4.82, "PBEsol": 4.25, "HSE06": 5.87}, "last_filled_and_first_empty_levels'_shifts_from_the_polar_phase_eV": {"HSE06": [-0.11, 0.15]}, "lowest_sites_found": [{"what": "H", "bonded_sites": ["Al", "Hf", "Zr"], "nearest_dopant_A": 2.0}]}}, "r²SCAN+rVV10_structure_of_the_polar_phase": {"cell_A": [[10.497, 0.0, 0.0], [0.0, 10.051, 0.0], [0.0, 0.0, 10.091]], "fractional_positions": {"Al": "0.0321 0.9951 0.0151", "Hf": "0.0167 0.0101 0.4981; 0.9829 0.2415 0.7501; 0.0143 0.5077 0.5008; 0.9856 0.7411 0.2509; 0.2659 0.2408 0.4998; 0.2652 0.7417 0.5011; 0.4852 0.2422 0.2503; 0.4810 0.2436 0.7498; 0.5169 0.5109 0.9990; 0.5163 0.5088 0.5000; 0.4854 0.7399 0.2502; 0.7289 0.0093 0.7470; 0.7626 0.2418 0.9982; 0.7674 0.2422 0.4975; 0.7699 0.7489 0.0008", "Zr": "0.9851 0.2340 0.2401; 0.0140 0.5071 0.9991; 0.9836 0.7483 0.7547; 0.2352 0.0062 0.2495; 0.2260 0.0078 0.7548; 0.2624 0.2416 0.0031; 0.2349 0.5079 0.2523; 0.2333 0.5092 0.7477; 0.2647 0.7409 0.0009; 0.5136 0.0097 0.9997; 0.5147 0.0113 0.4979; 0.4835 0.7414 0.7493; 0.7360 0.0080 0.2450; 0.7351 0.5081 0.2484; 0.7350 0.5103 0.7497; 0.7666 0.7428 0.4991", "O": "0.1342 0.1359 0.1218; 0.1176 0.1457 0.3743; 0.1317 0.1481 0.6266; 0.0867 0.1235 0.8783; 0.0676 0.4050 0.1772; 0.1830 0.4111 0.4338; 0.0635 0.4098 0.6809; 0.1791 0.4042 0.9255; 0.1334 0.6416 0.1267; 0.1163 0.6450 0.3766; 0.1332 0.6446 0.6251; 0.1155 0.6435 0.8768; 0.0656 0.9080 0.1787; 0.1835 0.9110 0.4316; 0.0654 0.9094 0.6735; 0.1817 0.9102 0.9383; 0.3854 0.1058 0.1266; 0.3674 0.1070 0.3749; 0.3819 0.1066 0.6257; 0.3591 0.1101 0.8756; 0.3156 0.3376 0.1820; 0.4329 0.3407 0.4301; 0.3154 0.3403 0.6788; 0.4332 0.3416 0.9312; 0.3856 0.6039 0.1260; 0.3672 0.6065 0.3761; 0.3831 0.6060 0.6238; 0.3666 0.6046 0.8754; 0.3175 0.8365 0.1836; 0.4342 0.8392 0.4323; 0.3127 0.8394 0.6834; 0.4335 0.8409 0.9310; 0.6337 0.1463 0.1245; 0.6184 0.1471 0.3735; 0.6324 0.1478 0.6241; 0.6139 0.1468 0.8741; 0.5659 0.4111 0.1802; 0.6829 0.4100 0.4316; 0.5642 0.4124 0.6821; 0.6839 0.4130 0.9327; 0.6350 0.6467 0.1240; 0.6166 0.6437 0.3744; 0.6328 0.6450 0.6242; 0.6171 0.6486 0.8758; 0.5662 0.9102 0.1808; 0.6844 0.9126 0.4307; 0.5652 0.9137 0.6825; 0.6866 0.9174 0.9310; 0.8902 0.0983 0.0998; 0.8686 0.1043 0.3698; 0.8820 0.1022 0.6285; 0.8157 0.3346 0.1784; 0.9331 0.3389 0.4285; 0.8148 0.3399 0.6778; 0.9288 0.3377 0.9271; 0.8850 0.6058 0.1259; 0.8676 0.6046 0.3762; 0.8844 0.6072 0.6271; 0.8658 0.6125 0.8781; 0.8154 0.8358 0.1845; 0.9347 0.8413 0.4299; 0.8132 0.8406 0.6827; 0.9352 0.8588 0.9331", "H": "0.8425 0.1298 0.8579"}}, "notes_on_the_results": {"doubts": ["In LDA, the Pbcn phase relaxed to a structure nearer to the polar phase. It ended 0.07 Å rms from the pure polar phase, with 0 atoms over 0.7 Å from its sites, and 3% of the way to another variant of it."]}, "run_times": ["one phase's search with PET-MAD, and its r²SCAN+rVV10 relaxations in our DFT code, 10 runs (96 atoms): 573 to 3,485 s each on 8 vCPUs (AMD EPYC, AMD EPYC 9755, Intel Xeon).", "tighter r²SCAN+rVV10 relaxations of the phases in our DFT code, 5 runs (96 atoms): 48 to 95 s each on 8 vCPUs (AMD EPYC 9755).", "r²SCAN+rVV10 single points in our DFT code, with a search for lower electronic states and Bader charges (96 atoms): 2,214 s on 8 vCPUs (AMD EPYC 9755).", "the phases, bands and saddle relaxed again in r²SCAN, in our DFT code, with steps from PET-MAD (96 atoms): 2,010 s on 8 vCPUs (AMD EPYC 9755).", "tighter r²SCAN relaxations of the phases in our DFT code (96 atoms): 306 s on 8 vCPUs (AMD EPYC 9755).", "r²SCAN single points in our DFT code, with a search for lower electronic states (96 atoms): 1,396 s on 8 vCPUs (AMD EPYC 9755).", "the phases, bands and saddle relaxed again in PBEsol, in our DFT code, with steps from PET-MAD (96 atoms): 1,437 s on 8 vCPUs (AMD EPYC 9755).", "tighter PBEsol relaxations of the phases in our DFT code (96 atoms): 297 s on 8 vCPUs (AMD EPYC 9755).", "PBEsol single points in our DFT code, with a search for lower electronic states (96 atoms): 226 s on 8 vCPUs (AMD EPYC 9755).", "the phases, bands and saddle relaxed again in LDA, in our DFT code, with steps from PET-MAD (96 atoms): 2,616 s on 8 vCPUs (AMD EPYC 9755).", "tighter LDA relaxations of the phases in our DFT code (96 atoms): 217 s on 8 vCPUs (AMD EPYC 9755).", "LDA single points in our DFT code, with a search for lower electronic states (96 atoms): 190 s on 8 vCPUs (AMD EPYC 9755).", "HSE06 single points in our DFT code, with a search for lower electronic states, 2 runs (96 atoms): 74 to 80 s each on one H100.", "r²SCAN+rVV10 single points in our DFT code, with a search for lower electronic states (96 atoms): 211 s on 8 vCPUs (AMD EPYC 9755)."]}